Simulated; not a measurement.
{"formula": "Cu4PtO5", "space_group": "P2/m", "property": "relaxed structure and formation energy", "method": {"name": "r²SCAN", "program": "dft", "known_error": "On oxides and halides in our tests, it missed measured formation enthalpies by 0.07 eV per atom and volumes by 1% on average. Its competing phases and elements may have used any of our builds. Put on one zero, their energies agreed within 0.13 meV per atom in nine of ten, but about one magnetic run in fifty ended in another state."}, "notes": ["A learned potential took the relaxation's first steps, and DFT finished it. No distortion of lower symmetry was looked for, except any that an order of spins or orbitals brings, so the crystal may be unstable against one.", "The values with spin–orbit coupling rest on a further run, with no atom moved and the spins started along c. All the others leave it out.", "The hull is built from a list of measured and predicted phases of these elements, in the same method. Most of those were relaxed by a learned potential and then loosely by DFT, which in a few left the potential's cell as it was.", "In our tests the cohesive energies of 22 transition metals missed by 0.4 eV per atom on average, and a compound carries its elements' errors in proportion.", "A label such as Cu1 counts that element's sites, in the structure's order.", "The formation energy is relative to fcc Cu, fcc Pt and O₂ molecules.", "The relaxed crystal is itself among the listed phases, one from the Materials Project.", "r²SCAN binds monovalent Cu in oxides too weakly against divalent Cu and the metal, by about 0.1 eV for each Cu atom in our test against measurement. So it makes Cu₂O unstable against CuO and Cu, though the real one is stable.", "Its gap is called direct or indirect in the zone of the magnetic cell, which is twice as large as the crystal's primitive cell and folds its bands.", "r²SCAN can choose the wrong magnetic order, or give one to a crystal that really has none."], "caution": "Some of these results are doubtful; see the notes after them.", "structure": {"cell": {"a": 4.172, "b": 5.17, "c": 10.552, "beta": 100.32}, "sites": [["Cu", "1a", 0, 0, 0], ["Cu", "1e", 0.5, 0.5, 0], ["Cu", "2m", 0.2013, 0, 0.3955], ["Cu", "2m", 0.4096, 0, 0.8063], ["Cu", "2n", 0.0673, 0.5, 0.1992], ["Pt", "2n", 0.3081, 0.5, 0.6063], ["O", "2k", 0, 0.2434, 0.5], ["O", "4o", 0.2067, 0.2486, 0.9045], ["O", "4o", 0.3814, 0.249, 0.29]], "relaxed_in": "r²SCAN", "before_relaxation": {"source": "a calculated one from the Materials Project", "space_group": "P2/m", "cell": {"a": 4.238, "b": 5.189, "c": 10.772, "beta": 100.21}, "sites": [["Cu", "1a", 0, 0, 0], ["Cu", "1e", 0.5, 0.5, 0], ["Cu", "2m", 0.2048, 0, 0.3976], ["Cu", "2m", 0.3965, 0, 0.8043], ["Cu", "2n", 0.0829, 0.5, 0.199], ["Pt", "2n", 0.3059, 0.5, 0.6045], ["O", "2k", 0, 0.2434, 0.5], ["O", "4o", 0.203, 0.2488, 0.9033], ["O", "4o", 0.3924, 0.2454, 0.2925]]}}, "values": {"formation_energy_eV_per_atom": -0.714, "energy_above_hull_meV_per_atom": 17, "cohesive_energy_eV_per_atom": 4.26, "band_gap_eV": 0.38, "gap_is_direct": false, "least_direct_gap_eV": 0.44, "density_g_per_cm3": 7.85, "volume_Å3_per_atom": 11.2, "magnetic_order": "antiferromagnetic", "kind_of_order_is_decided_in_this_method": true, "net_moment_μB_per_formula_unit": 0.0, "formation_energy_with_spin_orbit_eV_per_atom": -0.713, "band_gap_with_spin_orbit_eV": 0.34, "dimensions_of_bonding": 3, "is_polar": false, "nearest_neighbours_Å": {"Cu–O": 1.93, "Pt–O": 2.01}, "neighbours": {"Cu1": "4 O at 1.93 Å and 4 Cu (2 at 2.89 and 2 at 2.91 Å) [CuO₄ square, angles 84 to 96°]", "Cu2 and Cu3": "4 O at 1.94 to 1.96 Å [CuO₄ square, angles 80 to 98°]", "Cu4": "4 O at 1.94 Å and 3 Cu (1 at 2.89, 1 at 2.90 and 1 at 2.91 Å) [CuO₄ square, angles 83 to 97°]", "Cu5": "4 O (2 at 1.94 and 2 at 1.97 Å) and 1 Pt at 2.80 Å [CuO₄ square, angles 83 to 96°]", "Pt": "4 O (2 at 2.01 and 2 at 2.04 Å), 1 Cu at 2.80 Å and 1 Pt at 2.98 Å [PtO₄ square, angles 80 to 99°]", "O1": "2 Cu at 1.96 Å and 2 Pt at 2.04 Å", "O2": "4 Cu (1 at 1.93 and 3 at 1.94 Å)", "O3": "3 Cu (2 at 1.94 and 1 at 1.97 Å) and 1 Pt at 2.01 Å"}, "shortest_distances_of_other_pairs_Å": {"Cu–Cu": 2.87}, "lowest_mixture_of_other_formulas": [{"formula": "CuO", "space_group": "C2/c", "share_of_atoms": 0.6, "formation_energy_eV_per_atom": -0.771, "structure_is_from": "the Materials Project"}, {"formula": "CuPtO2", "space_group": "Pmna", "share_of_atoms": 0.4, "formation_energy_eV_per_atom": -0.671, "structure_is_from": "the Materials Project"}], "energy_above_that_mixture_meV_per_atom": 17}, "notes_on_the_results": {"notes": ["Through its 4 O, each Cu shares edges with 1 to 2 Cu and 0 to 1 Pt, and corners with 2 to 8 Cu (Cu–O–Cu 114 to 120°) and 0 to 6 Pt. Through its 4 O, Pt shares edges with 1 Cu and 1 Pt, and corners with 8 Cu.", "In its magnetic order, a distortion shifts atoms by up to 0.03 Å, which is averaged out in the structure that is given.", "Spin–orbit coupling changes the gap by at most a third, and on average narrows the direct gaps by under a third of the least one, so the bands are taken not to be inverted by it. Its band edges weren't searched for again with spin–orbit coupling, so its gap with that may be too wide.", "Without a U, the gap in r²SCAN of a compound with moments on an open d shell can be several times too narrow."]}, "run_times": {"relaxation_and_ground_state": ["r²SCAN single point (20 atoms, 48 k-points, spin-polarised): 27 s on 4 vCPUs (AMD EPYC).", "r²SCAN single point, 25 runs: from 8 s (20 atoms, 140 k-points, light settings) to 2.0 min (40 atoms, 64 k-points, spin-polarised, light settings) on 16 vCPUs, summing to 12 min.", "r²SCAN relaxation, 3 runs (spin-polarised): from 32 s (20 atoms, 189 k-points, 6 steps) to 58 s (40 atoms, 48 k-points, 5 steps) on 16 vCPUs (AMD EPYC), summing to 2.0 min.", "r²SCAN single point with band energies, 3 runs (40 atoms, spin-polarised): from 47 s (30 k-points, bands at 13 k-points) to 4.3 min (90 k-points, bands at 45 k-points) on 16 vCPUs, summing to 8.0 min.", "r²SCAN+SOC single point with band energies (40 atoms, 30 k-points, bands at 13 k-points): 15 min on 16 vCPUs (AMD EPYC).", "Together these used 10 vCPU-hours."]}}